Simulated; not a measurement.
{"formula": "BaCaTiF7", "space_group": "P2_1/c", "property": "band gap", "method": {"name": "HSE06, without phonons or spin–orbit coupling", "program": "dft", "known_error": "In our tests on 44 magnetic insulators of 3d metals, HSE06 missed the measured gap, mostly an edge of absorption, by 0.7 eV on average, and was usually too wide."}, "notes": ["Excitations within a partly filled d shell can absorb light far below this gap.", "Coordinates of k are in the reciprocal axes of the conventional cell.", "The remaining notes are on the crystal's structure and ground state.", "r²SCAN+U can choose the wrong magnetic order, or give one to a crystal that really has none.", "A U can give moments to a compound with one d electron that really has none, as it does the metal SrVO₃, and VO₂, whose ions really pair."], "caution": "The crystal's structure or ground state is in some doubt; see the notes after the results.", "structure": {"cell": {"a": 5.663, "b": 10.904, "c": 9.412, "beta": 91.87}, "sites": [["Ba", "4e", 0.223, 0.1561, 0.473], ["Ca", "4e", 0.2129, 0.5696, 0.3648], ["Ti", "4e", 0.3043, 0.6561, 0.7085], ["F", "4e", 0.0157, 0.7454, 0.7743], ["F", "4e", 0.0991, 0.5162, 0.1456], ["F", "4e", 0.1499, -0.0126, 0.1084], ["F", "4e", 0.2231, 0.7368, 0.5284], ["F", "4e", 0.4049, 0.1093, 0.8979], ["F", "4e", 0.4082, 0.5572, 0.8641], ["F", "4e", 0.4918, 0.698, 0.2765]], "relaxed_in": "r²SCAN+U (U = 1.4 eV on Ti)", "starting_structure": "a calculated one from the Materials Project"}, "values": {"band_gap_eV": 3.45, "gap_type": "direct", "valence_top_at": "zone-boundary point k = (0.5, 0, 0)", "conduction_bottom_at": "zone-boundary point k = (0.5, 0, 0)", "least_direct_gap_eV": 3.45, "sizes_of_the_largest_moments_within_atomic_spheres_μB": {"Ti": 0.7}}, "ground_state": {"method": "r²SCAN+U", "program": "dft", "energy_above_hull_meV_per_atom": 25, "band_gap_eV": 2.17, "magnetic_order": "ferromagnetic", "kind_of_order_is_decided_in_this_method": false}, "notes_on_the_results": {"notes": ["Both edges belong to the majority spin.", "The conduction bands are as low at the zone-boundary point k = (0.5, 0.5, 0), to within 0.01 eV.", "The remaining notes are on the crystal's structure and ground state.", "The crystal's relaxation moved far from the starting structure.", "The magnetic order is undecided, since the lowest states are too close to rank with confidence."]}, "run_times": {"this_property": ["HSE06 single point with band energies (40 atoms, 12 k-points, bands at 6 k-points, spin-polarised): 75 s on 32 vCPUs (AMD EPYC)."]}}